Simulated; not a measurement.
{"formula": "NaAg3Cl6", "space_group": "Cmmm", "property": "band gap", "method": {"name": "HSE06, without phonons or spin–orbit coupling", "program": "our DFT code", "known_error": "In our tests HSE06 closed several narrow gaps, of up to 0.3 eV, and an optical one of 0.75 eV. A zero can also be false where the real crystal has a lower symmetry."}, "notes": ["The calculation keeps the crystal's symmetry, so it could miss a gap that needs orbitals or charges to order, or atoms to pair."], "caution": "The crystal's structure or ground state is in some doubt; see the notes after the results.", "values": {"band_gap_eV": 0.0}, "structure": {"cell": {"a": 9.134, "b": 13.259, "c": 3.991}, "sites": [["Na", "2a", 0, 0, 0], ["Ag", "2b", 0.5, 0, 0], ["Ag", "4f", 0.25, 0.25, 0.5], ["Cl", "4j", 0, 0.1601, 0.5], ["Cl", "8p", 0.189, 0.3759, 0]], "relaxed_in": "r²SCAN+rVV10", "starting_structure": "a calculated one from the Open Quantum Materials Database"}, "ground_state": {"method": "r²SCAN+rVV10", "program": "our DFT code", "energy_above_hull_meV_per_atom": 41, "band_gap_eV": 0.0, "magnetic_order": "none"}, "repeats": [{"of": "relaxation and ground state", "report": ["VASP relaxed NaAg₃Cl₆ again in r²SCAN+rVV10, from our DFT code's structure but with its own starting spins, with VASP's own PAW files and energies of the elements. Our DFT code's values are in brackets.", "It has space group Cmmm, with a = 9.134 Å (9.134 Å), b = 13.251 Å (13.259 Å), c = 3.988 Å (3.991 Å), and no atom shifted by more than 0.012 Å within the cell.", "Formation energy: −0.884 eV per atom (−0.885).", "Volume: 24.13 Å³ per atom (24.17).", "Gap in HSE06: 0.00 eV (0.00).", "Gap in r²SCAN+rVV10: 0.00 eV (0.00)."], "run_times": {"this_calculation": ["The learned potential PET-OMat, finite-difference Hessian to precondition DFT's relaxation (10 atoms): 12 s on 4 vCPUs (AMD EPYC).", "Our DFT code, HSE06 single point with band energies (10 atoms, 12 k-points, bands at 2 k-points): 7 s on 16 vCPUs (AMD EPYC)."]}}], "notes_on_the_results": {"notes": ["The remaining notes are on the crystal's structure and ground state.", "By the formula's charges, there are holes on its Ag or its anions, which r²SCAN+rVV10 may spread too far. So the real crystal may have moments or a gap, as most other salts with such holes do in our calculations."]}, "run_times": {"this_property": ["Our DFT code, HSE06 single point with band energies (10 atoms, 64 k-points, bands at 9 k-points): 25 s on 16 vCPUs (Intel Xeon).", "Our DFT code, HSE06 single point (10 atoms, 64 k-points): 12 s on 16 vCPUs (AMD EPYC).", "Together these used 9.9 vCPU-minutes."]}}